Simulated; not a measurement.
{"material": "amorphous SiO₂/largely crystalline HfO₂ with an oxide layer of 75% Nb and 25% Be", "family": "dipole layers between amorphous silica and largely crystalline hafnia", "design": {"dopant": "Nb", "codopant": "Be", "share": 25}, "added_cations_1e14_per_cm2": {"Be": 1.81, "Nb": 5.44}, "method": "Learned potentials made this structure. NEP89 quenched the two films, and PET-MAD relaxed them, and then, with every mass set to 25 u, melted the middle of the stack at 5000 K, held it at 3200 K for 4.5 ps, cooled it to 1400 K in 9 ps and then to 100 K, and relaxed it. r²SCAN at 500 eV (PAW, Γ point, dipole correction) then relaxed it for up to 12 steps, towards 0.12 eV/Å. Atoms tagged 0 stayed where the potentials put them, and those tagged 2 moved as one body. The undoped stacks' and crystalline oxides' values were calculated beforehand in the DFT code, with the same PAW files. A threshold shift is the vacuum step of a blank, which is the same stack with a layer of HfO₂, less this stack's.", "check_against_measurements": "This method missed its check: for six elements, differences between mean shifts were 0.32 V off, where 0.25 was allowed and predicting no change gives 0.44. That supports a large change's direction, and not its size. The other quantities are unchecked. No measured shift was compared for Be. No measured shift was compared for Nb.", "limits": "There is no silicon channel, gate metal or fixed charge, and the layer was put at the interface by hand. The potentials have no explicit long-range electrostatics. PET-MAD's energies favour large dipoles more than r²SCAN's do, so it probably exaggerates differences between layers. The slab's free faces can set its gap. The melt's height is fixed by an assumed volume for each oxide, which the added thickness mostly repeats.", "note": "This is one small glass. Its step scatters from glass to glass by 0.6 to 1.2 V, depending on the layer, so only the mean of many is a prediction. A state's shares are as the DFT code divides it among the atoms, and another division would give other shares.", "zero_of_the_shifts": "The blank only adds HfO₂ to HfO₂, which should shift nothing, yet its vacuum step lies 0.26 ± 0.05 V from that of the stack with no layer, for an unknown cause. So the zero of these shifts is unsure by about that much, and those from the blank were mostly more negative than the measured ones. This layer's mean shift is negative from the blank and positive from the stack with no layer, so the calculation doesn't show which way it moves a threshold.", "threshold_shift_of_all_cells_V": {"mean": -0.161, "standard_error": 0.064, "cells": 128, "mean_from_the_stack_with_no_layer": 0.104}, "r2SCAN": {"vacuum_step_hafnia_less_silica_eV": -1.636, "slab_gap_eV": 3.627, "highest_filled_state_shares": {"O": 0.95, "Si": 0.0, "Hf": 0.05, "Be": 0.0, "Nb": 0.0}, "lowest_empty_state_shares": {"O": 0.32, "Si": 0.01, "Hf": 0.05, "Be": 0.0, "Nb": 0.63}, "threshold_shift_V": 0.01, "largest_force_left_eV_per_angstrom": 0.079, "dopants": {"Be": {"effective_coordination_number": 2.85, "oxygen_bond_angstrom": 1.551, "share_of_its_oxygens_on_Si": 0.33, "share_of_its_oxygens_on_Hf": 0.5}, "Nb": {"effective_coordination_number": 4.37, "oxygen_bond_angstrom": 1.892, "share_of_its_oxygens_on_Si": 0.35, "share_of_its_oxygens_on_Hf": 0.5}}, "Si_O_Si_bridges": 41, "oxygens_on_one_Si": 14, "O_O_bonds": 0}, "structure_from_the_learned_potentials": {"cell_angstrom": [10.5, 10.5, 29.0], "elements": "O Si O O O O O O O O O O O Si Si Si O O Si Si O O O O Si Si O Si Si O Si O Si O O O O Si O Si Si O O O Si O O O O O Si O O O O O O O Si O Si O Si O O Si Si Si Si O O O O Hf O O O Hf O O O Hf O O Hf O O Hf Hf O O Hf O O O O Hf O O O O Hf Hf O Hf O Hf Hf O Hf O O O Hf O O Hf O O Hf O O O Hf Hf O Hf O O O O Hf Hf O O Hf O O O O O Hf O O O O O Be Nb Nb O Nb O Nb O O O O Be O O Nb O O O Nb O O O", "tags": "1001100011101111001100100000111001101100011111010110100111100001110011001211212221112211222111111221212222212112122211212211211122122112211122211111111111111111111111111", "positions_angstrom": [[6.577, 1.426, 12.307], [8.002, 7.991, 5.959], [7.133, 3.147, 7.33], [8.008, 6.542, 9.385], [1.796, 8.451, 12.655], [8.863, 3.274, 5.422], [6.727, 7.056, 5.572], [1.797, 2.548, 8.409], [1.054, 6.838, 10.529], [1.389, 5.957, 12.966], [4.912, 9.128, 13.087], [3.029, 1.208, 6.495], [8.265, 0.034, 10.815], [6.693, 2.561, 13.482], [9.875, 3.615, 11.445], [0.878, 7.202, 12.12], [7.755, 9.486, 5.297], [6.931, 1.698, 5.073], [4.867, 7.575, 16.866], [1.408, 10.007, 12.9], [6.109, 5.636, 7.705], [7.339, 0.576, 7.433], [0.02, 3.466, 9.982], [2.779, 5.827, 8.31], [5.842, 5.8, 6.118], [6.678, 1.872, 8.2], [9.803, 2.257, 7.877], [6.895, 0.259, 5.874], [4.442, 8.845, 9.391], [9.833, 7.544, 12.432], [8.67, 7.426, 13.536], [10.271, 7.116, 8.09], [10.006, 3.238, 6.559], [0.163, 10.204, 11.895], [8.905, 2.343, 11.694], [5.298, 10.439, 5.877], [6.28, 5.421, 10.61], [7.332, 5.237, 11.885], [10.113, 4.796, 7.005], [2.876, 5.554, 6.711], [8.895, 7.682, 8.748], [7.06, 2.09, 9.744], [8.885, 4.894, 11.5], [4.64, 9.86, 10.595], [7.667, 1.477, 11.107], [5.937, 0.148, 15.259], [8.03, 8.326, 7.543], [3.013, 5.298, 10.842], [1.516, 6.285, 6.126], [2.888, 0.25, 12.607], [9.81, 10.148, 10.522], [4.183, 9.732, 8.042], [0.692, 3.58, 12.371], [0.881, 2.665, 5.91], [4.234, 6.1, 5.987], [9.555, 8.755, 9.772], [1.004, 0.073, 14.352], [3.162, 7.912, 9.747], [2.478, 6.46, 9.789], [3.01, 3.944, 6.517], [10.464, 6.344, 6.666], [6.355, 4.455, 5.302], [4.367, 0.51, 7.08], [7.454, 6.538, 12.866], [0.166, 0.724, 9.652], [6.412, 6.299, 9.198], [2.219, 2.569, 6.829], [7.271, 3.165, 5.717], [0.366, 2.203, 9.059], [5.636, 7.72, 9.235], [9.401, 7.14, 5.66], [5.075, 1.674, 7.983], [7.35, 7.215, 20.266], [9.09, 10.037, 23.499], [5.825, 7.256, 18.168], [1.981, 4.083, 18.385], [5.59, 8.574, 22.106], [7.012, 3.177, 18.604], [2.09, 0.797, 21.919], [2.091, 3.322, 22.108], [7.341, 0.831, 23.875], [1.545, 0.61, 16.202], [9.542, 4.354, 15.264], [1.154, 6.751, 17.98], [7.339, 7.455, 22.396], [3.838, 6.082, 23.867], [0.243, 4.633, 20.125], [3.847, 3.234, 18.595], [2.091, 10.039, 23.501], [3.841, 8.89, 23.927], [9.088, 0.791, 21.916], [7.476, 8.575, 18.702], [7.367, 2.067, 20.307], [7.447, 4.744, 19.823], [9.521, 4.628, 17.888], [6.606, 9.817, 17.511], [8.849, 0.783, 19.851], [3.84, 0.831, 23.871], [2.09, 8.572, 22.108], [5.259, 2.49, 14.24], [5.591, 6.048, 21.914], [2.03, 5.806, 19.797], [3.84, 2.206, 22.4], [9.09, 3.317, 22.111], [5.59, 4.791, 23.496], [7.337, 3.641, 23.926], [3.839, 7.458, 22.398], [0.25, 3.163, 18.643], [7.339, 8.889, 23.923], [4.901, 0.244, 17.097], [3.434, 0.744, 15.47], [0.342, 3.638, 23.926], [8.814, 2.078, 18.186], [5.591, 10.04, 23.499], [9.092, 8.568, 22.108], [0.338, 6.079, 23.876], [9.112, 5.85, 19.773], [3.746, 7.145, 20.222], [9.094, 6.041, 21.915], [2.841, 0.339, 19.877], [2.084, 6.046, 21.917], [3.841, 3.641, 23.925], [0.277, 2.144, 16.632], [10.133, 5.976, 16.441], [0.34, 7.452, 22.401], [0.212, 1.783, 20.12], [5.425, 5.96, 19.807], [3.731, 4.718, 20.051], [0.341, 8.888, 23.927], [7.34, 6.082, 23.867], [3.748, 3.461, 16.524], [2.09, 4.79, 23.499], [7.339, 2.204, 22.401], [0.265, 7.233, 20.278], [5.443, 4.478, 18.394], [0.341, 2.203, 22.4], [5.59, 3.324, 22.105], [7.962, 8.895, 13.728], [9.236, 6.992, 14.991], [1.424, 9.461, 19.618], [5.593, 0.798, 21.919], [9.09, 4.789, 23.499], [0.338, 0.829, 23.871], [2.753, 1.081, 17.987], [4.017, 8.922, 17.025], [9.306, 9.621, 18.764], [3.928, 6.29, 16.585], [4.121, 9.845, 11.98], [6.189, 9.109, 14.355], [3.544, 1.858, 13.77], [3.713, 5.074, 13.791], [8.877, 2.854, 15.962], [9.081, 7.207, 18.078], [3.138, 4.882, 15.584], [5.85, 7.694, 15.551], [5.455, 1.909, 18.153], [7.979, 2.162, 14.43], [3.502, 2.808, 12.105], [5.802, 10.424, 20.544], [7.331, 3.518, 16.623], [7.235, 9.959, 20.182], [0.396, 8.465, 18.506], [3.649, 2.122, 20.31], [1.382, 5.362, 15.771], [2.311, 3.032, 14.382], [2.46, 4.42, 12.434], [6.789, 4.018, 12.806], [0.889, 9.395, 16.946], [4.599, 10.098, 19.641]]}, "structure_after_r2SCAN": {"cell_angstrom": [10.5, 10.5, 29.0], "elements": "O Si O O O O O O O O O O O Si Si Si O O Si Si O O O O Si Si O Si Si O Si O Si O O O O Si O Si Si O O O Si O O O O O Si O O O O O O O Si O Si O Si O O Si Si Si Si O O O O Hf O O O Hf O O O Hf O O Hf O O Hf Hf O O Hf O O O O Hf O O O O Hf Hf O Hf O Hf Hf O Hf O O O Hf O O Hf O O Hf O O O Hf Hf O Hf O O O O Hf Hf O O Hf O O O O O Hf O O O O O Be Nb Nb O Nb O Nb O O O O Be O O Nb O O O Nb O O O", "tags": "1001100011101111001100100000111001101100011111010110100111100001110011001211212221112211222111111221212222212112122211212211211122122112211122211111111111111111111111111", "positions_angstrom": [[6.43, 1.349, 12.235], [8.002, 7.991, 5.959], [7.133, 3.147, 7.33], [7.977, 6.571, 9.402], [1.639, 8.345, 12.652], [8.863, 3.274, 5.422], [6.727, 7.056, 5.572], [1.797, 2.548, 8.409], [0.964, 6.801, 10.508], [1.178, 5.855, 12.941], [4.712, 8.874, 13.002], [3.029, 1.208, 6.495], [8.198, 0.004, 10.745], [6.465, 2.462, 13.427], [9.762, 3.543, 11.443], [0.707, 7.118, 12.098], [7.755, 9.486, 5.297], [6.931, 1.698, 5.073], [4.41, 7.419, 16.835], [1.254, 9.891, 12.91], [6.109, 5.636, 7.705], [7.339, 0.576, 7.433], [-0.046, 3.435, 9.993], [2.779, 5.827, 8.31], [5.842, 5.8, 6.118], [6.678, 1.872, 8.2], [9.803, 2.257, 7.877], [6.895, 0.259, 5.874], [4.382, 8.836, 9.394], [9.665, 7.507, 12.422], [8.485, 7.378, 13.517], [10.271, 7.116, 8.09], [10.006, 3.238, 6.559], [0.063, 10.178, 11.878], [8.81, 2.267, 11.724], [5.298, 10.439, 5.877], [6.214, 5.395, 10.573], [7.206, 5.15, 11.874], [10.113, 4.796, 7.005], [2.876, 5.554, 6.711], [8.895, 7.682, 8.748], [7.04, 2.107, 9.74], [8.758, 4.809, 11.499], [4.52, 9.857, 10.602], [7.58, 1.426, 11.096], [5.519, -0.049, 15.207], [8.03, 8.326, 7.543], [2.918, 5.277, 10.844], [1.516, 6.285, 6.126], [2.745, 0.122, 12.661], [9.758, 10.152, 10.488], [4.183, 9.732, 8.042], [0.558, 3.493, 12.386], [0.881, 2.665, 5.91], [4.234, 6.1, 5.987], [9.561, 8.748, 9.758], [0.764, -0.083, 14.345], [3.089, 7.905, 9.744], [2.409, 6.448, 9.784], [3.01, 3.944, 6.517], [10.464, 6.344, 6.666], [6.355, 4.455, 5.302], [4.367, 0.51, 7.08], [7.305, 6.433, 12.876], [0.153, 0.72, 9.652], [6.383, 6.308, 9.195], [2.219, 2.569, 6.829], [7.271, 3.165, 5.717], [0.36, 2.198, 9.058], [5.582, 7.716, 9.245], [9.401, 7.14, 5.66], [5.075, 1.674, 7.983], [6.829, 7.021, 20.259], [8.552, 9.83, 23.492], [5.324, 7.103, 18.169], [1.488, 3.909, 18.403], [5.052, 8.367, 22.098], [6.518, 3.005, 18.582], [1.552, 0.59, 21.912], [1.553, 3.115, 22.1], [6.803, 0.624, 23.867], [1.133, 0.499, 16.207], [9.054, 4.266, 15.247], [0.68, 6.595, 17.966], [6.801, 7.248, 22.388], [3.301, 5.874, 23.859], [-0.274, 4.449, 20.128], [3.348, 3.055, 18.615], [1.553, 9.832, 23.493], [3.304, 8.682, 23.919], [8.55, 0.584, 21.908], [6.986, 8.396, 18.709], [6.828, 1.87, 20.29], [6.971, 4.555, 19.802], [9.061, 4.44, 17.858], [6.18, 9.646, 17.48], [8.331, 0.61, 19.846], [3.303, 0.624, 23.863], [1.553, 8.365, 22.101], [5.038, 2.377, 14.196], [5.053, 5.841, 21.906], [1.53, 5.624, 19.794], [3.302, 1.999, 22.392], [8.552, 3.11, 22.103], [5.052, 4.584, 23.488], [6.799, 3.434, 23.918], [3.301, 7.251, 22.39], [-0.238, 2.989, 18.67], [6.801, 8.682, 23.915], [4.481, 0.071, 17.068], [3.067, 0.678, 15.514], [-0.196, 3.431, 23.918], [8.343, 1.906, 18.192], [5.053, 9.833, 23.492], [8.554, 8.361, 22.1], [-0.2, 5.872, 23.868], [8.612, 5.672, 19.756], [3.215, 6.964, 20.201], [8.556, 5.834, 21.907], [2.332, 0.154, 19.859], [1.547, 5.839, 21.909], [3.303, 3.434, 23.918], [-0.168, 2.008, 16.625], [9.738, 5.814, 16.431], [-0.198, 7.245, 22.393], [-0.308, 1.597, 20.14], [4.92, 5.794, 19.794], [3.231, 4.54, 20.066], [-0.197, 8.681, 23.919], [6.802, 5.875, 23.859], [3.323, 3.317, 16.555], [1.552, 4.583, 23.491], [6.801, 1.997, 22.393], [-0.257, 7.054, 20.263], [4.948, 4.302, 18.42], [-0.197, 1.996, 22.392], [5.052, 3.116, 22.097], [7.698, 8.799, 13.761], [9.042, 6.944, 14.973], [0.93, 9.263, 19.628], [5.055, 0.59, 21.911], [8.552, 4.582, 23.492], [-0.2, 0.622, 23.863], [2.236, 0.938, 17.998], [3.56, 8.772, 16.981], [8.809, 9.441, 18.799], [3.466, 6.138, 16.572], [3.97, 9.738, 11.972], [5.891, 8.904, 14.358], [3.301, 1.756, 13.807], [3.464, 4.954, 13.819], [8.46, 2.753, 15.995], [8.595, 7.036, 18.06], [2.729, 4.705, 15.564], [5.448, 7.516, 15.559], [4.964, 1.736, 18.144], [7.683, 2.018, 14.432], [3.281, 2.697, 12.129], [5.286, 10.274, 20.516], [6.856, 3.342, 16.613], [6.712, 9.777, 20.178], [-0.097, 8.312, 18.482], [3.128, 1.93, 20.314], [0.964, 5.145, 15.763], [2.041, 2.921, 14.384], [2.307, 4.357, 12.388], [6.61, 3.924, 12.764], [0.396, 9.305, 16.96], [4.098, 9.94, 19.598]]}, "run_times": ["melt and quench of 2 cells with the learned potential PET-MAD, 64 runs (169 atoms): 3,645 to 6,798 s each on 4 vCPUs (AMD EPYC).", "r²SCAN relaxation, 128 runs (169 atoms): 113 to 1,267 s each on 16 vCPUs (AMD EPYC, Intel Xeon).", "HSE06 single point, 4 runs (169 atoms): 490 to 841 s each on 16 vCPUs (AMD EPYC, Intel Xeon)."]}